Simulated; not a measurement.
{"formula": "SmTiO3Cl", "space_group": "C2/m", "property": "Seebeck coefficient against doping and temperature", "of": {"carriers": "electrons"}, "method": {"name": "Boltzmann equation at a constant relaxation time, on HSE06's bands without spin–orbit coupling, as our own script fitted them to its levels and r²SCAN's", "program": "Our DFT code and BoltzTraP2 26.3.1", "known_error": "In our only tests with gaps over 1 eV in r²SCAN, on three oxides and TiCoSb, whose gaps reach 2.2 eV, it fell short of all 14 measured coefficients, typically by a third. Those tests were with spin–orbit coupling."}, "notes": ["BoltzTraP2 interpolated the bands from 284 k-points that symmetry leaves distinct, and misses further points near the edges by about 1 meV.", "Each mass is that of one parabolic band with as many electrons and the same conductivity or Seebeck coefficient.", "While one sign of carrier conducts, the coefficient depends on how the relaxation time changes with energy, and not on its length. The second set of values has scattering in proportion to the density of states, which in doped crystals missed measurements by more, nearly always falling short, and sometimes had the wrong sign.", "Doping only moves the Fermi level in the static crystal's bands, which is crude at 10²¹ per cm³. Phonon drag and polarons are left out, and whether the crystal can be so doped or so heated isn't calculated.", "The remaining notes are on the crystal's structure and ground state.", "Sm is calculated as trivalent, with its 4f electrons held in the core, so their moment and levels are left out. Its PAW file is pslibrary's, regenerated with an added f projector that was set by agreement with VASP.", "Sm's empty 4f level may really lie below the conduction band, and narrow the gap.", "The gap in r²SCAN is usually too narrow, unless a real 4f level lies inside it."], "caution": "Some of these results are doubtful; see the notes after them.", "structure": {"cell": {"a": 9.767, "b": 3.945, "c": 10.098, "beta": 106.68}, "sites": [["Sm", "4i", 0.22, 0, 0.2055], ["Ti", "4i", 0.3794, 0, 0.5659], ["O", "4i", 0.1682, 0, 0.4385], ["O", "4i", 0.3519, 0, 0.7408], ["O", "4i", 0.4235, 0, 0.3793], ["Cl", "4i", 0.1124, 0, 0.9033]], "relaxed_in": "r²SCAN", "starting_structure": "a measured one from the Crystallography Open Database"}, "values": {"net_doping_per_cm3": [1e+18, 1e+19, 1e+20, 1e+21], "seebeck_coefficient_microvolt_per_K": {"300 K": [-731, -533, -335, -140], "600 K": [-782, -584, -386, -185], "900 K": [-806, -608, -410, -208]}, "seebeck_coefficient_with_scattering_by_density_of_states_microvolt_per_K": {"300 K": [-735, -537, -340, -157], "600 K": [-801, -603, -404, -204], "900 K": [-814, -615, -416, -212]}, "seebeck_coefficient_by_axis_microvolt_per_K": {"best conducting": {"300 K": [-733, -535, -337, -143], "600 K": [-785, -587, -388, -187], "900 K": [-807, -609, -410, -208]}, "second": {"300 K": [-725, -527, -328, -125], "600 K": [-770, -571, -373, -172], "900 K": [-802, -603, -405, -206]}, "third": {"300 K": [-627, -429, -230, -36], "600 K": [-703, -505, -308, -128], "900 K": [-800, -604, -409, -243]}}, "conductivity_over_relaxation_time_1e18_per_ohm_m_s": {"300 K": [0.0041, 0.041, 0.41, 4.0], "600 K": [0.004, 0.04, 0.4, 3.9], "900 K": [0.0038, 0.038, 0.38, 3.7]}, "conductivity_over_relaxation_time_by_axis_1e18_per_ohm_m_s": {"best conducting": {"300 K": [0.01, 0.1, 1.0, 9.9], "600 K": [0.01, 0.1, 1.0, 10], "900 K": [0.0097, 0.097, 0.96, 9.5]}, "second": {"300 K": [0.0021, 0.021, 0.21, 2.0], "600 K": [0.0018, 0.018, 0.18, 1.7], "900 K": [0.0017, 0.017, 0.17, 1.6]}, "third": {"300 K": [5e-05, 0.0005, 0.0045, 0.02], "600 K": [2.2e-05, 0.00022, 0.0021, 0.015], "900 K": [1.7e-05, 0.00017, 0.0017, 0.015]}}, "fermi_level_above_the_conduction_band_bottom_eV": {"300 K": [-0.17, -0.11, -0.04, 0.03], "600 K": [-0.37, -0.25, -0.13, 0.01], "900 K": [-0.59, -0.41, -0.23, -0.03]}, "conductivity_mass_in_electron_masses": {"300 K": [6.9, 6.9, 6.9, 7.1], "600 K": [7.1, 7.1, 7.1, 7.2], "900 K": [7.4, 7.4, 7.5, 7.6]}, "seebeck_mass_in_electron_masses": {"300 K": [6.3, 6.3, 6.2, 5.5], "600 K": [4.7, 4.7, 4.6, 4.2], "900 K": [3.8, 3.8, 3.7, 3.4]}, "highest_power_factor_over_relaxation_time_1e10_W_per_m_K2_s": {"300 K": 8.0, "600 K": 13, "900 K": 16}, "doping_at_that_power_factor_per_cm3": {"300 K": 7e+20, "600 K": 1e+21, "900 K": 1e+21}, "seebeck_coefficient_at_that_power_factor_microvolt_per_K": {"300 K": -168, "600 K": -185, "900 K": -208}, "gap_of_these_bands_eV": 4.98}, "ground_state": {"method": "r²SCAN", "program": "our DFT code", "energy_above_hull_meV_per_atom": 0, "magnetic_order_without_4f_moments": "none"}, "notes_on_the_results": {"notes": ["The electrons are so heavy that they may hop rather than move in bands, which the calculation assumes.", "The bands are r²SCAN's, corrected by a fit to HSE06's own levels at 60 k-points. Near the edges the fit misses a point that is left out of it by about 5 meV, on average.", "The bands have a gap of 4.98 eV, against a gap of 3.76 eV in r²SCAN. The 4f electrons of Sm are held in the core. That leaves out their moments, which would scatter the carriers, and their levels, which may lie in the gap and trap them.", "Within 0.3 eV of their bottom, the conduction bands have minima at the zone-boundary point k = (1, 0, 0) (one valley) and at a point near k = (1.01, 0.12, −0.45) (2 valleys, 0.29 eV higher). Here k is in the reciprocal axes of the conventional cell. Valleys with a barrier of under 15 meV between them count as one.", "These bands leave out spin–orbit coupling, which our DFT code can't give with the PAW files that we made to hold 4f in the core. It would change the coefficient wherever it splits or moves a band's edge. In VASP's r²SCAN, the bands have a gap of 3.75 eV with it, and a gap of 3.76 eV without.", "The values without an axis are for grains of all orientations side by side. In so low a symmetry the axes are the conductivity's principal ones, which are found anew at each doping and temperature. It can conduct under 5% as well along the third as it does at best, so the coefficient there is of little use.", "The highest power factor is sought among the dopings of 10¹⁷ to 10²¹ per cm³ that give the coefficient the carriers' own sign, and leave the Fermi level within 0.5 eV of the gap. At 600 and 900 K it is still rising at one of those limits."]}, "run_times": {"this_property": ["Our DFT code, r²SCAN single point with band energies, 4 runs (12 atoms, 48 k-points): from 8 s (bands at 5 k-points) to 26 s (bands at 58 k-points) on 4 vCPUs (Intel Xeon), summing to 57 s.", "Our DFT code, r²SCAN single point with band energies (12 atoms, 48 k-points, bands at 243 k-points): 12 s on 16 vCPUs (AMD EPYC).", "Gaussian-process model of a hybrid's correction to the bands, 3 runs: 2 to 4 s each on 4 vCPUs (Intel Xeon), summing to 9 s.", "Our DFT code, HSE06 single point with band energies, 2 runs (12 atoms, 30 k-points, light settings): 2.2 min (bands at 20 k-points) and 2.7 min (bands at 28 k-points) on 16 vCPUs (AMD EPYC).", "BoltzTraP2, band interpolation and Boltzmann transport (12 atoms, 16 bands, 284 irreducible k-points): 8 s on 4 vCPUs (Intel Xeon).", "BoltzTraP2, band interpolation and search for valleys (12 atoms, 16 bands, 284 irreducible k-points): 4 s on 4 vCPUs (Intel Xeon).", "Together these used 87 vCPU-minutes."]}}